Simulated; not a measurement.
{"subject": "A step of wet etching: the Ga–Sb bond of Ga(OH)₂(H₂O)–SbH₂, attacked in water by Br₂, as an oxidant, with 3 further water molecules", "context": "The cluster is a free molecule that stands for one site of GaSb, with no lattice to hold it. A metal starts with at most four neighbours here, fewer than it has in many solids, and so may react far more easily than its film. Its levels include its uptake of water, which is taken to be fast, so they aren't like for like with a nonmetal's. It can take up only the case's own few waters, which it shares with any second metal, so it may still have too few. The etchant is met in bromine water, and HBr with an oxidant. Clusters and etchants are crossed systematically, so this needn't be a workable etch, and one step's rate isn't a film's etch rate.", "cluster_smiles": "[OH][Ga:1]([OH])(<-[OH2])[SbH2:2]", "etchant_smiles": "[Br:3][Br:4]", "numbered_atoms": "1 is the centre, 2 leaves it, and 3 or an atom like it attacks, and parts from 4. Protons on N, O, S and halogens are free to move, so the names are of the starting forms.", "total_charge": 0, "method": {"search": "A learned potential (OrbMol-v2), with a correction for the solvent that we fitted to DFT, searched at random for the complexes, intermediates and saddles, with protons passing directly or by way of the other molecules. It kept only paths on which the named etchant breaks the named bond, though a water may bind the centre too, and which leave the cluster's other bonds whole. So an attack by another of the molecules, on another bond or on a capping group may be faster. Most of that search ran on a quicker network that we taught to copy the potential, which then refined the lowest. A second search tried more of the waters on each metal, and other ways of sharing them and their protons, at the minima and saddles of the likelier paths, and a third did so again at those that then seemed to decide the barrier. DFT converged those that seemed clearly lower, and ωB97M-V chose among them. B3LYP-D4 binds each of a metal's ligands about 10 kJ/mol more weakly than ωB97M-V. That, and its liking for H₃O⁺, were then allowed for in choosing those forms, the paths and the side wells. All structures are closed shells, so no path by way of radicals, or of the solid's own electrons and holes, was searched.", "structures_and_vibrations": "B3LYP-D4 in PySCF, in a C-PCM continuum of water with SMD's radii (but at least 2 Å for metals), then converged the lowest candidates, followed each saddle downhill to both its ends by relaxations in short steps, and gave the vibrations, by differences of its forces. Its basis is def2-SVP on H to F, and def2-TZVP on heavier atoms without the main groups' f functions, with diffuse functions on N, chalcogens and halogens. Every structure, vibration and energy here is from DFT or beyond. ", "energies": "Final energies are single points by PySCF, in the def2-TZVPD basis with density fitting, in SMD's continuum of water at 25 °C, with SMD18's radii for Br and I and at least 2 Å for each metal. Elements past Kr have def2's scalar-relativistic core potentials, and there is no other relativity, no spin–orbit coupling and no counterpoise correction. The second continuum is C-PCM, with 1.2 times the van der Waals radii (1.32 Å for H, and at least 2.4 Å for metals) and no surface tensions. The values in a vacuum are on the same structures. There most ions with two or more negative charges don't bind their last electrons, which only the basis holds in. CCSD(T) is a composite estimate of its basis limit in a vacuum, with ωB97M-V's solvation energy added: Hartree–Fock in quadruple zeta, MP2's correlation extrapolated from triple and quadruple zeta (both by PySCF), and Psi4's DLPNO-CCSD(T) less its local MP2 in triple zeta, with its normal cut-offs, but for a tight one on pairs and looser ones on triples. The bases are jun-cc-pV(n+d)Z for H, B to F and Al to Cl, cc-pwCVnZ for the d block, and aug-cc-pwCVnZ less its highest diffuse shell for the heavier p block, with core potentials from Cu on. The d block's outer cores and the heavier p block's d shells are correlated, and other cores are frozen. On 14 small reactions of ours, the local approximation was 0.014 eV (0.6% of their mean size) from canonical CCSD(T) on average, and at most 0.04 eV (3%), and bound every complex a little too weakly.", "charges_and_bond_orders": "Charges, Wiberg's bond orders (both in intrinsic atomic orbitals) and frontier levels are ωB97M-V's in SMD. Atoms are numbered by their lines in that point's own structure, and angles are in degrees.", "free_energies": "A free energy adds to each method's energy the zero-point and thermal terms of a rigid rotor and harmonic oscillator, with Grimme's free-rotor entropy for soft modes, at 1 mol/L. Each state is the lowest arrangement that was found for it, with no symmetry number or entropy of conformers, so values are for one bond. Changes of conformer and of hydrogen bonds, the moves of protons away from an intermediate's centre or within the reactants' and products' complexes, and a metal's uptake of water are all taken to be fast.", "barriers_and_rates": "The barrier is the largest rise in free energy along the path, from the separate reactants, their complex, or any intermediate that is reached before that rise's top. B3LYP-D4, with estimated thermal terms, judges which minima off the path are so reached. But where such a minimum seemed deep enough to raise the barrier, and its way in lay within about 30 kJ/mol of that top, ωB97M-V at 25 °C settles it for all methods. Every method's barrier is along the path that is lowest by ωB97M-V, which needn't be its own lowest. Rates are Eyring's, with no tunnelling or recrossing. The continuum is that of pure water at 25 °C at every temperature, which is a rough stand-in for a hot or concentrated bath, and its own entropy is counted in the energy. Bringing molecules together costs a gas's entropy here, so a barrier from the separate reactants probably grows too fast with temperature, by roughly 15 kJ/mol in 100 K, and these rates give no reliable activation energy."}, "known_errors": "These calculations missed their check against measurements, in every method. On 31 measured rates of molecules in water, ωB97M-V's barriers are 13 kJ/mol (17%) off on average, which is over a hundredfold in rate. It orders 49 of 53 clearly different pairs of molecules' rates rightly, but its differences are about as far off as the measured ones are large. Against 19 etch rates of Si, Ge and their compounds, each taken as one site's barrier, it's 27 kJ/mol (30%) off, and orders only 16 of 21 clear pairs rightly, so it doesn't predict selectivities. Its 22 activation energies are 30 kJ/mol (51%) too low on average. No molecule tested an oxidation, fluoride's attack on Si, or any bond of Si or Ge but Si–O, and nothing tested HfO₂, ZrO₂, a low-k film or any III–V compound but AlN. For metals, ωB97M-V's barriers are 15 kJ/mol (29%) too low on average for eight exchanges on dissolved Al and Ga. Against nine etch rates of metals' oxides they are 44 (54%) too low, and order only 8 of 14 clear pairs rightly. The products' complex is the lowest oxidised form that was found, which may lie further steps beyond the last saddle. In our own tests, three new searches in place of the one, with an earlier and less thorough way of following them up, moved 102 barriers by 4 kJ/mol (6%) on average, 13 of them by over 10, and by at most 26. Converging and vibrating the structures again in a triple-zeta basis on every atom moved 21 smaller cases' barriers by 1.2 kJ/mol (1.4%) on average, and by at most 4. The forces leave out the grid's response. Adding it, on a finer grid, moved 34 structures' free energies by 0.3 kJ/mol on average (0.4% of a typical barrier), and by at most 3.", "separate_reactants": {"about": "The zero of every level is the cluster alone at 1 mol/L, and the etchant together with its waters at 1 mol/L, each in the continuum. Its metal has taken up no more water there, so the other levels include any that it then binds.", "cluster": {"centre": "Ga2", "centre's_charge": 1.0, "centre's_neighbours": [{"atoms": "Ga2–Sb5", "group": "SbH₂, which leaves", "length_ang": 2.626, "bond_order": 0.97, "charge": 0.12}, {"atoms": "Ga2–O1", "group": "OH", "length_ang": 1.858, "bond_order": 0.68, "charge": -0.94, "hydrogen_bonds_accepted": 0, "angle_from_the_leaving_atom": 124}, {"atoms": "Ga2–O3", "group": "OH₂", "length_ang": 2.106, "bond_order": 0.33, "charge": -0.68, "hydrogen_bonds_accepted": 0, "angle_from_the_leaving_atom": 106}, {"atoms": "Ga2–O4", "group": "OH", "length_ang": 1.86, "bond_order": 0.68, "charge": -0.95, "hydrogen_bonds_accepted": 0, "angle_from_the_leaving_atom": 123}], "highest_filled_eV": -8.536, "lowest_empty_eV": 0.557}, "etchant_with_its_waters": {"molecules": "Br₂ + 3 H₂O", "highest_filled_eV": -10.141}}, "mechanism": "oxidation in several steps", "lowest_path_found": [{"point": "held point 1", "what": "No lower saddle was found for this part, in which Sb5–Br6 forms and Br6–Br7 breaks. In its place this is the structure relaxed with Sb5–Br6 held apart, from which DFT falls to the bonded side when it's let go.", "force_left_on_that_bond_eV_per_ang": 0.14, "free_energy_at_25_C_kJ_per_mol": {"ωB97M-V": 16.0, "PBE0-D3(BJ)": 11.3, "r²SCAN-D4": 14.1, "LC-ωPBE-D3(BJ)": 11.1, "ωB97M-V in C-PCM": 6.7}, "energy_without_thermal_terms_by_ωB97M-V_kJ_per_mol": -53.6, "centre": "Ga2", "centre's_charge": 0.99, "centre's_neighbours": [{"atoms": "Ga2–Sb5", "group": "SbH₂, which leaves", "length_ang": 2.621, "bond_order": 0.97, "charge": 0.1}, {"atoms": "Ga2–O1", "group": "OH", "length_ang": 1.878, "bond_order": 0.64, "charge": -0.9, "hydrogen_bonds_accepted": 1, "angle_from_the_leaving_atom": 124}, {"atoms": "Ga2–O3", "group": "OH", "length_ang": 1.876, "bond_order": 0.64, "charge": -0.9, "hydrogen_bonds_accepted": 1, "angle_from_the_leaving_atom": 113}, {"atoms": "Ga2–O4", "group": "OH₂", "length_ang": 2.015, "bond_order": 0.4, "charge": -0.72, "hydrogen_bonds_accepted": 0, "angle_from_the_leaving_atom": 110}], "other_changing_bonds": [{"atoms": "Sb5–Br6", "length_ang": 4.535, "bond_order": 0}]}, {"point": "intermediate 1", "what": "an intermediate with the bond whole, and no new group other than water on the metal, after the oxidant has split", "molecules": "GaSbH₆O₃Br⁺ + Br⁻ + 3 H₂O", "free_energy_at_25_C_kJ_per_mol": {"ωB97M-V": -169.9, "PBE0-D3(BJ)": -178.6, "r²SCAN-D4": -173.5, "LC-ωPBE-D3(BJ)": -191.2, "ωB97M-V in C-PCM": -150.7}, "energy_without_thermal_terms_by_ωB97M-V_kJ_per_mol": -251.2, "centre": "Ga2", "centre's_charge": 1.21, "centre's_neighbours": [{"atoms": "Ga2–Sb5", "group": "SbH₂(Br), which leaves", "length_ang": 2.766, "bond_order": 0.59, "charge": 0.83}, {"atoms": "Ga2–O1", "group": "OH", "length_ang": 1.811, "bond_order": 0.77, "charge": -0.91, "hydrogen_bonds_accepted": 0, "angle_from_the_leaving_atom": 109}, {"atoms": "Ga2–O3", "group": "OH", "length_ang": 1.828, "bond_order": 0.7, "charge": -0.87, "hydrogen_bonds_accepted": 1, "angle_from_the_leaving_atom": 106}, {"atoms": "Ga2–O4", "group": "OH₂", "length_ang": 1.908, "bond_order": 0.5, "charge": -0.72, "hydrogen_bonds_accepted": 0, "angle_from_the_leaving_atom": 101}]}, {"point": "held point 2", "what": "No lower saddle was found for this part, in which Sb5–Br6 forms. In its place this is the structure relaxed with Sb5–Br6 held apart, from which DFT falls to the bonded side when it's let go.", "force_left_on_that_bond_eV_per_ang": 0.08, "free_energy_at_25_C_kJ_per_mol": {"ωB97M-V": -165.6, "PBE0-D3(BJ)": -176.1, "r²SCAN-D4": -171.8, "LC-ωPBE-D3(BJ)": -186.0, "ωB97M-V in C-PCM": -149.9}, "energy_without_thermal_terms_by_ωB97M-V_kJ_per_mol": -245.9, "centre": "Ga2", "centre's_charge": 1.22, "centre's_neighbours": [{"atoms": "Ga2–Sb5", "group": "SbH₂(Br), which leaves", "length_ang": 2.773, "bond_order": 0.58, "charge": 0.82}, {"atoms": "Ga2–O1", "group": "OH", "length_ang": 1.811, "bond_order": 0.77, "charge": -0.91, "hydrogen_bonds_accepted": 0, "angle_from_the_leaving_atom": 107}, {"atoms": "Ga2–O3", "group": "OH", "length_ang": 1.822, "bond_order": 0.72, "charge": -0.86, "hydrogen_bonds_accepted": 1, "angle_from_the_leaving_atom": 109}, {"atoms": "Ga2–O4", "group": "OH₂", "length_ang": 1.909, "bond_order": 0.49, "charge": -0.72, "hydrogen_bonds_accepted": 0, "angle_from_the_leaving_atom": 99}], "other_changing_bonds": [{"atoms": "Sb5–Br6", "length_ang": 4.187, "bond_order": 0.03}]}, {"point": "intermediate 2", "what": "an intermediate with the bond whole, and no new group other than water on the metal, after the oxidant has split", "molecules": "GaSbH₆O₃Br₂ + 3 H₂O", "free_energy_at_25_C_kJ_per_mol": {"ωB97M-V": -198.3, "PBE0-D3(BJ)": -214.7, "r²SCAN-D4": -211.7, "LC-ωPBE-D3(BJ)": -219.8, "ωB97M-V in C-PCM": -190.5}, "energy_without_thermal_terms_by_ωB97M-V_kJ_per_mol": -279.3, "centre": "Ga2", "centre's_charge": 1.2, "centre's_neighbours": [{"atoms": "Ga2–Sb5", "group": "SbH₂(Br)(Br), which leaves", "length_ang": 2.741, "bond_order": 0.62, "charge": 0.79}, {"atoms": "Ga2–O1", "group": "OH", "length_ang": 1.82, "bond_order": 0.75, "charge": -0.91, "hydrogen_bonds_accepted": 0, "angle_from_the_leaving_atom": 107}, {"atoms": "Ga2–O3", "group": "OH", "length_ang": 1.825, "bond_order": 0.71, "charge": -0.86, "hydrogen_bonds_accepted": 1, "angle_from_the_leaving_atom": 114}, {"atoms": "Ga2–O4", "group": "OH₂", "length_ang": 1.913, "bond_order": 0.49, "charge": -0.72, "hydrogen_bonds_accepted": 0, "angle_from_the_leaving_atom": 102}]}, {"point": "saddle 1", "what": "Between the two ends of its descents, Ga2–Sb5 breaks.", "unstable_mode_per_cm": "66i", "that_mode_mostly_changes": ["Ga2–Sb5"], "free_energy_at_25_C_kJ_per_mol": {"ωB97M-V": -201.9, "PBE0-D3(BJ)": -204.8, "r²SCAN-D4": -209.7, "LC-ωPBE-D3(BJ)": -213.1, "ωB97M-V in C-PCM": -190.3}, "energy_without_thermal_terms_by_ωB97M-V_kJ_per_mol": -283.1, "note": "By ωB97M-V, with the thermal terms, it lies under a neighbouring minimum, and so is no barrier from that side.", "centre": "Ga2", "centre's_charge": 1.27, "centre's_neighbours": [{"atoms": "Ga2–Sb5", "group": "SbH₂(Br)(Br), which leaves", "length_ang": 3.112, "bond_order": 0.33, "charge": 0.67}, {"atoms": "Ga2–O1", "group": "OH", "length_ang": 1.825, "bond_order": 0.73, "charge": -0.92, "hydrogen_bonds_accepted": 0, "angle_from_the_leaving_atom": 110}, {"atoms": "Ga2–O3", "group": "OH", "length_ang": 1.825, "bond_order": 0.73, "charge": -0.92, "hydrogen_bonds_accepted": 0, "angle_from_the_leaving_atom": 116}, {"atoms": "Ga2–O4", "group": "OH₂", "length_ang": 2.015, "bond_order": 0.4, "charge": -0.69, "hydrogen_bonds_accepted": 0, "angle_from_the_leaving_atom": 80}, {"atoms": "Ga2–O10", "group": "OH₂", "length_ang": 2.014, "bond_order": 0.4, "charge": -0.69, "hydrogen_bonds_accepted": 0, "angle_from_the_leaving_atom": 80}]}, {"point": "the products' complex", "molecules": "GaSbH₆O₃Br₂ + 3 H₂O", "free_energy_at_25_C_kJ_per_mol": {"ωB97M-V": -270.1, "PBE0-D3(BJ)": -269.8, "r²SCAN-D4": -272.4, "LC-ωPBE-D3(BJ)": -280.3, "ωB97M-V in C-PCM": -268.9}, "energy_without_thermal_terms_by_ωB97M-V_kJ_per_mol": -348.3, "centre": "Ga2", "centre's_charge": 1.18, "centre's_neighbours": [{"atoms": "Ga2–Sb5", "group": "SbH₂(Br)(O), which leaves", "length_ang": 3.772, "bond_order": 0, "charge": 0.69}, {"atoms": "Ga2–O1", "group": "OH", "length_ang": 1.838, "bond_order": 0.67, "charge": -0.88, "hydrogen_bonds_accepted": 1}, {"atoms": "Ga2–O3", "group": "OH(Sb)", "length_ang": 1.86, "bond_order": 0.6, "charge": -0.85, "hydrogen_bonds_accepted": 0}, {"atoms": "Ga2–O4", "group": "OH₂", "length_ang": 1.924, "bond_order": 0.47, "charge": -0.72, "hydrogen_bonds_accepted": 0}, {"atoms": "Ga2–Br6", "group": "Br", "length_ang": 2.349, "bond_order": 0.92, "charge": -0.36, "hydrogen_bonds_accepted": 0}]}], "barrier": {"at_25_C_kJ_per_mol": {"ωB97M-V": 16.0, "LC-ωPBE-D3(BJ)": 11.1, "ωB97M-V in C-PCM": 6.7}, "range_over_the_methods_kJ_per_mol": 9.3, "that_range_as_percent_of_ωB97M-V's_barrier": 58, "by_ωB97M-V_it_runs": "from the separate reactants to held point 1", "its_parts_by_ωB97M-V_kJ_per_mol": {"energy_in_a_vacuum": -152.6, "the_continuum": 99.0, "zero_point_energy": 9.4, "thermal_enthalpy": -4.0, "minus_T_times_entropy": 64.2}, "the_same_rise_by_the_structures'_B3LYP-D4_kJ_per_mol": 14.4}, "rates": [{"celsius": 25, "barrier_by_ωB97M-V_kJ_per_mol": 16.0, "log10_of_the_rate_per_second_with_1_mol_per_L_of_etchant": {"ωB97M-V": 10.0, "PBE0-D3(BJ)": 10.8, "r²SCAN-D4": 10.3, "LC-ωPBE-D3(BJ)": 10.9, "ωB97M-V in C-PCM": 11.6}}, {"celsius": 80, "barrier_by_ωB97M-V_kJ_per_mol": 28.2, "log10_of_the_rate_per_second_with_1_mol_per_L_of_etchant": {"ωB97M-V": 8.7, "PBE0-D3(BJ)": 9.4, "r²SCAN-D4": 9.0, "LC-ωPBE-D3(BJ)": 9.4, "ωB97M-V in C-PCM": 10.1}}], "no_reactants'_complex": "By ωB97M-V at 25 °C, the lowest that was found lies above both the separate reactants and a saddle or held point that leads on from it, so it's left out, and the path starts from the separate reactants.", "another_path": {"mechanism": "oxidation in one step", "points": [{"point": "saddle 2", "what": "Between the two ends of its descents, Ga2–Br6 forms, Ga2–Br7 forms, Sb5–Br6 forms, Ga2–Sb5 breaks and Br6–Br7 breaks.", "unstable_mode_per_cm": "128i", "that_mode_mostly_changes": ["Ga2–Br6", "Br6–Br7", "Sb5–Br6"], "free_energy_at_25_C_kJ_per_mol": {"ωB97M-V": 33.8, "PBE0-D3(BJ)": 1.5, "r²SCAN-D4": -11.7, "LC-ωPBE-D3(BJ)": 39.0, "ωB97M-V in C-PCM": 29.5}, "energy_without_thermal_terms_by_ωB97M-V_kJ_per_mol": -37.3, "centre": "Ga2", "centre's_charge": 0.96, "centre's_neighbours": [{"atoms": "Ga2–Sb5", "group": "SbH₂, which leaves", "length_ang": 2.654, "bond_order": 0.9, "charge": 0.25}, {"atoms": "Ga2–O1", "group": "OH", "length_ang": 1.862, "bond_order": 0.65, "charge": -0.89, "hydrogen_bonds_accepted": 1, "angle_from_the_leaving_atom": 122}, {"atoms": "Ga2–O3", "group": "OH", "length_ang": 1.873, "bond_order": 0.61, "charge": -0.85, "hydrogen_bonds_accepted": 2, "angle_from_the_leaving_atom": 120}, {"atoms": "Ga2–O4", "group": "OH₂", "length_ang": 2.01, "bond_order": 0.41, "charge": -0.71, "hydrogen_bonds_accepted": 0, "angle_from_the_leaving_atom": 105}, {"atoms": "Ga2–Br6", "group": "Br(Br)", "length_ang": 3.206, "bond_order": 0.15, "charge": 0.05, "hydrogen_bonds_accepted": 0, "angle_from_the_leaving_atom": 69}], "other_changing_bonds": [{"atoms": "Sb5–Br6", "length_ang": 3.331, "bond_order": 0.17}, {"atoms": "Br6–Br7", "length_ang": 2.519, "bond_order": 0.76}]}, "the products' complex"], "barrier_at_25_C_kJ_per_mol": {"ωB97M-V": 33.8, "PBE0-D3(BJ)": 1.5, "r²SCAN-D4": 0.0, "LC-ωPBE-D3(BJ)": 39.0, "ωB97M-V in C-PCM": 29.5}}, "other_minima": [{"point": "intermediate 3", "what": "an intermediate with the bond whole, and a new group other than water on the metal, after the oxidant has split", "molecules": "GaSbH₆O₃Br₂ + 3 H₂O", "free_energy_at_25_C_kJ_per_mol": {"ωB97M-V": -205.3, "PBE0-D3(BJ)": -214.4, "r²SCAN-D4": -214.0, "LC-ωPBE-D3(BJ)": -225.5, "ωB97M-V in C-PCM": -196.4}, "energy_without_thermal_terms_by_ωB97M-V_kJ_per_mol": -293.1, "centre": "Ga2", "centre's_charge": 0.93, "centre's_neighbours": [{"atoms": "Ga2–Sb5", "group": "SbH₂(Br)(O), which leaves", "length_ang": 2.744, "bond_order": 0.62, "charge": 0.9}, {"atoms": "Ga2–O1", "group": "OH", "length_ang": 1.836, "bond_order": 0.68, "charge": -0.89, "hydrogen_bonds_accepted": 1, "angle_from_the_leaving_atom": 107}, {"atoms": "Ga2–O4", "group": "OH", "length_ang": 1.846, "bond_order": 0.66, "charge": -0.87, "hydrogen_bonds_accepted": 1, "angle_from_the_leaving_atom": 104}, {"atoms": "Ga2–Br7", "group": "Br", "length_ang": 2.355, "bond_order": 0.91, "charge": -0.34, "hydrogen_bonds_accepted": 0, "angle_from_the_leaving_atom": 107}]}], "ways_into_side_wells": [{"from": "intermediate 1", "to": "an intermediate with the bond whole, and no new group other than water on the metal, after the oxidant has split", "point": "saddle 3", "what": "Between the two ends of its descents, Sb5–O8 forms.", "unstable_mode_per_cm": "60i", "that_mode_mostly_changes": ["Sb5–O8"], "free_energy_at_25_C_kJ_per_mol": {"ωB97M-V": -165.5, "PBE0-D3(BJ)": -172.8, "r²SCAN-D4": -169.3, "LC-ωPBE-D3(BJ)": -185.3, "ωB97M-V in C-PCM": -151.2}, "energy_without_thermal_terms_by_ωB97M-V_kJ_per_mol": -247.4, "centre": "Ga2", "centre's_charge": 1.21, "centre's_neighbours": [{"atoms": "Ga2–Sb5", "group": "SbH₂(Br), which leaves", "length_ang": 2.769, "bond_order": 0.59, "charge": 0.82}, {"atoms": "Ga2–O1", "group": "OH₂", "length_ang": 1.917, "bond_order": 0.48, "charge": -0.72, "hydrogen_bonds_accepted": 0, "angle_from_the_leaving_atom": 98}, {"atoms": "Ga2–O3", "group": "OH", "length_ang": 1.808, "bond_order": 0.78, "charge": -0.91, "hydrogen_bonds_accepted": 0, "angle_from_the_leaving_atom": 111}, {"atoms": "Ga2–O4", "group": "OH", "length_ang": 1.826, "bond_order": 0.71, "charge": -0.87, "hydrogen_bonds_accepted": 1, "angle_from_the_leaving_atom": 106}], "other_changing_bonds": [{"atoms": "Sb5–O8", "length_ang": 3.315, "bond_order": 0}]}, {"from": "an intermediate with the bond whole, and no new group other than water on the metal, after the oxidant has split", "to": "intermediate 3", "point": "saddle 4", "what": "Between the two ends of its descents, Ga2–Br6 forms.", "unstable_mode_per_cm": "19i", "that_mode_mostly_changes": ["Ga2–Br6"], "free_energy_at_25_C_kJ_per_mol": {"ωB97M-V": -180.0, "PBE0-D3(BJ)": -182.2, "r²SCAN-D4": -183.6, "LC-ωPBE-D3(BJ)": -197.6, "ωB97M-V in C-PCM": -171.9}, "energy_without_thermal_terms_by_ωB97M-V_kJ_per_mol": -255.7, "centre": "Ga2", "centre's_charge": 1.1, "centre's_neighbours": [{"atoms": "Ga2–Sb5", "group": "SbH₂(Br)(O), which leaves", "length_ang": 2.751, "bond_order": 0.62, "charge": 0.88}, {"atoms": "Ga2–O1", "group": "OH", "length_ang": 1.826, "bond_order": 0.72, "charge": -0.92, "hydrogen_bonds_accepted": 0, "angle_from_the_leaving_atom": 111}, {"atoms": "Ga2–O3", "group": "OH", "length_ang": 1.826, "bond_order": 0.72, "charge": -0.92, "hydrogen_bonds_accepted": 0, "angle_from_the_leaving_atom": 109}, {"atoms": "Ga2–O4", "group": "OH₂", "length_ang": 1.94, "bond_order": 0.47, "charge": -0.71, "hydrogen_bonds_accepted": 0, "angle_from_the_leaving_atom": 100}, {"atoms": "Ga2–Br6", "group": "Br", "length_ang": 3.286, "bond_order": 0.2, "charge": -0.73, "hydrogen_bonds_accepted": 1, "angle_from_the_leaving_atom": 81}]}], "net_reaction": {"about": "That bond's reaction with the neutral reagent, between separate molecules in the continuum with no explicit water, each at 1 mol/L but for water, which is pure. The path's own products may differ from these, as by taking up water. Against eight measured equilibria, ωB97M-V's net reactions are 28 kJ/mol (109%) too favourable for the four in which HF replaces a borate's OH, and 6 (47%) off on average for the rest.", "smiles": "BrBr + [OH][Ga]([OH])(<-[OH2])[SbH2] >> [Br][SbH2] + [OH][Ga]([OH])(<-[OH2])[Br]", "free_energy_at_25_C_kJ_per_mol": {"ωB97M-V": -259.1, "PBE0-D3(BJ)": -253.4, "r²SCAN-D4": -260.2, "LC-ωPBE-D3(BJ)": -262.5, "CCSD(T)": -254.2, "ωB97M-V in C-PCM": -247.5}, "energy_without_thermal_terms_by_ωB97M-V_kJ_per_mol": -259.1}, "other_saddles_or_held_points": {"about": "These are the structures' own B3LYP-D4 energies, with no thermal terms, above the separate reactants. None is on the paths above.", "list": [{"between": ["the products' complex", "an intermediate with the bond whole, and no new group other than water on the metal, after the oxidant has split"], "is_a_saddle": true, "energy_kJ_per_mol": -234.1, "changing_bonds_ang": ["Ga–Sb 2.74", "Ga–Br 2.95"]}, {"between": ["the products' complex", "intermediate 1"], "is_a_saddle": true, "energy_kJ_per_mol": -66.5, "changing_bonds_ang": ["Ga–Sb 2.71", "Ga–Br 3.35", "Sb–Br 3.00"]}]}, "starts_in_the_search": 6879, "doubts": ["Some of these results are doubtful; see the notes after them."], "series": ["Ga(OH)₂(H₂O) bound to an element of group V, in which what changes is the group that leaves", "M(OH)₂(H₂O)–SbH₂, in which what changes is the element M", "Ga(OH)₂(H₂O)–SbH₂ with each etchant"], "structures_ang": {"the separate cluster": ["O 2.271 0.459 0.178", "Ga 0.428 0.553 -0.038", "O 0.137 -1.399 -0.771", "O 0.292 1.519 -1.622", "Sb -1.274 0.820 1.944", "H 2.508 0.065 1.030", "H 0.437 -1.525 -1.690", "H -0.796 -1.676 -0.758", "H -0.625 1.777 -1.798", "H -0.851 -0.734 2.546", "H -2.528 0.141 0.980"], "held point 1": ["O 1.285 2.541 -1.248", "Ga 0.443 0.887 -0.964", "O -1.188 0.777 -1.885", "O -0.246 1.394 0.860", "Sb 1.698 -1.411 -0.844", "Br -1.022 -4.826 0.384", "Br -2.552 -6.462 1.084", "O -1.070 -0.899 1.860", "O -2.583 -1.010 -0.403", "O 1.724 3.168 1.368", "H 2.050 2.449 -1.836", "H -1.636 1.635 -1.937", "H -0.493 0.578 1.392", "H 0.429 1.939 1.341", "H 2.955 -0.751 0.123", "H 2.581 -1.118 -2.288", "H -0.328 -1.519 1.786", "H -1.622 -1.062 1.052", "H -2.629 -1.833 -0.912", "H -2.116 -0.360 -0.997", "H 1.748 3.058 0.381", "H 2.572 2.822 1.683"], "intermediate 1": ["O -1.819 -2.111 1.175", "Ga -0.738 -1.251 0.003", "O -0.241 -2.047 -1.564", "O -1.397 0.461 -0.522", "Sb 1.622 -0.555 1.266", "Br -1.095 -0.252 3.823", "Br 1.846 1.969 1.578", "O -2.068 1.874 1.541", "O 1.779 -0.499 -2.553", "O 0.211 1.664 -2.127", "H -1.748 -1.676 2.054", "H -0.005 -2.980 -1.441", "H -0.788 0.979 -1.163", "H -1.651 1.067 0.258", "H 2.130 -1.049 2.794", "H 3.055 -0.755 0.387", "H -1.552 2.692 1.620", "H -1.774 1.312 2.301", "H 2.495 -0.525 -1.899", "H 1.106 -1.144 -2.217", "H -0.213 1.897 -2.968", "H 0.847 0.930 -2.344"], "held point 2": ["O -1.533 -2.138 1.307", "Ga -0.532 -1.225 0.105", "O -0.075 -2.000 -1.479", "O -1.263 0.480 -0.346", "Sb 1.759 -0.368 1.411", "Br -1.394 -0.400 4.167", "Br 3.681 -0.057 -0.257", "O -1.728 1.842 1.803", "O 1.085 -0.386 -3.315", "O 0.263 1.785 -1.949", "H -1.544 -1.681 2.177", "H 0.335 -2.871 -1.362", "H -0.658 1.037 -0.961", "H -2.629 2.200 1.848", "H 1.838 1.161 2.118", "H 2.594 -1.301 2.541", "H -1.478 1.042 0.478", "H -1.665 1.204 2.557", "H 0.674 -1.037 -2.689", "H 0.612 -0.504 -4.153", "H 1.028 2.166 -1.489", "H 0.629 1.050 -2.512"], "intermediate 2": ["O -1.331 -2.391 1.146", "Ga -0.385 -1.290 0.048", "O 0.228 -1.960 -1.535", "O -1.426 0.233 -0.460", "Sb 1.577 -0.150 1.587", "Br -0.338 -0.211 3.726", "Br 3.667 0.051 -0.168", "O -2.409 1.437 1.632", "O 1.555 -0.016 -2.890", "O -0.117 1.872 -1.940", "H -1.353 -2.038 2.052", "H 0.748 -2.770 -1.418", "H -0.942 0.920 -1.048", "H -1.922 1.022 2.374", "H 1.743 1.482 1.946", "H 2.594 -0.946 2.660", "H -1.842 0.720 0.326", "H -3.341 1.213 1.788", "H 2.337 0.102 -2.320", "H 1.081 -0.779 -2.469", "H -0.648 2.253 -2.657", "H 0.522 1.246 -2.379"], "saddle 1": ["O -0.560 -1.902 2.384", "Ga 0.320 -0.938 1.108", "O 2.077 -0.668 0.695", "O 0.089 0.770 2.152", "Sb -1.728 0.524 -0.722", "Br 0.398 1.870 -2.257", "Br -4.001 -0.530 0.405", "O 1.095 2.809 0.890", "O 1.117 -1.400 -2.638", "O 0.147 -2.274 -0.389", "H -0.743 -2.807 2.089", "H 2.453 0.080 1.182", "H -0.821 0.957 2.436", "H 0.438 1.601 1.684", "H -2.423 2.073 -0.636", "H -2.326 0.102 -2.256", "H 0.640 3.651 1.055", "H 0.957 2.629 -0.065", "H 1.033 -0.423 -2.600", "H 2.072 -1.567 -2.684", "H -0.754 -2.600 -0.553", "H 0.520 -1.956 -1.280"], "the products' complex": ["O 0.539 -2.142 -1.906", "Ga 1.204 -0.665 -1.038", "O 0.160 0.797 -1.523", "O 0.817 -0.886 0.834", "Sb -0.748 2.381 0.032", "Br 3.517 -0.293 -1.219", "Br -1.494 4.663 1.459", "O 1.861 0.940 2.397", "O -1.728 -1.154 1.148", "O -2.092 -2.326 -1.260", "H 1.043 -2.948 -1.719", "H 0.444 1.232 -2.342", "H -0.186 -0.977 1.015", "H 1.186 -0.177 1.451", "H 0.876 2.924 0.172", "H -0.982 3.287 -1.406", "H 1.699 1.816 2.008", "H 1.448 0.978 3.275", "H -1.960 -1.591 0.284", "H -2.103 -0.260 1.088", "H -2.363 -3.255 -1.213", "H -1.138 -2.343 -1.537"], "saddle 2": ["O -0.642 -0.542 -1.328", "Ga 0.672 -0.221 -0.048", "O -0.123 0.218 1.590", "O 1.101 1.656 -0.627", "Sb 3.002 -1.491 -0.074", "Br 0.345 -3.289 0.824", "Br -1.773 -4.573 1.285", "O 0.195 2.912 1.545", "O -0.466 1.719 -2.783", "O -2.790 -0.417 1.468", "H -0.585 -1.430 -1.711", "H 0.287 -0.243 2.338", "H 0.795 2.301 0.075", "H 0.602 1.866 -1.468", "H 2.755 -2.726 1.096", "H 2.701 -2.514 -1.411", "H -0.042 1.977 1.771", "H -0.650 3.375 1.442", "H -0.012 1.605 -3.632", "H -0.648 0.800 -2.454", "H -1.829 -0.194 1.524", "H -2.893 -0.788 0.579"], "intermediate 3": ["O -0.614 -0.685 1.745", "Ga -1.547 -0.795 0.169", "O 2.026 -0.463 0.710", "O -1.103 -2.294 -0.813", "Sb -0.704 1.287 -1.408", "Br -2.364 0.863 -3.494", "Br -3.852 -0.483 0.533", "O -0.658 1.950 2.413", "O 0.889 1.918 0.205", "O 1.509 -1.969 -1.474", "H 0.348 -0.715 1.551", "H 2.920 -0.597 1.057", "H -0.228 2.101 3.267", "H -1.655 -2.395 -1.604", "H 0.638 1.271 -2.419", "H -1.152 2.905 -1.317", "H 1.943 -1.044 -0.094", "H -0.704 0.963 2.308", "H 0.387 2.075 1.052", "H 1.426 1.098 0.388", "H 1.943 -2.835 -1.487", "H 0.552 -2.158 -1.286"], "saddle 3": ["O 1.450 0.537 0.284", "Ga -0.073 0.048 1.342", "O 0.261 -1.212 2.595", "O -0.832 1.648 1.788", "Sb -1.633 -0.980 -0.702", "Br 0.820 -3.784 0.579", "Br -3.390 -2.613 0.194", "O 0.362 1.382 -1.896", "O -1.415 2.918 -0.565", "O 3.000 -1.481 -0.145", "H 2.094 -0.238 0.114", "H 0.456 -2.067 2.150", "H -1.594 1.540 2.379", "H 2.419 -2.254 0.072", "H -2.714 0.027 -1.520", "H -1.047 -1.920 -1.971", "H 0.865 1.880 -2.558", "H -0.304 2.015 -1.514", "H -1.283 2.493 0.321", "H -2.323 2.693 -0.818", "H 1.148 0.897 -0.621", "H 3.731 -1.528 0.492"], "saddle 4": ["O 0.881 -0.144 -1.893", "Ga 0.981 0.413 -0.156", "O 2.373 1.239 0.689", "O 0.913 -1.279 0.791", "Sb -1.388 1.539 0.672", "Br 1.142 3.236 -1.829", "Br -1.317 1.267 3.342", "O -1.849 2.038 -1.662", "O 1.633 -3.328 -0.672", "O -1.278 -1.944 2.074", "H 0.980 0.637 -2.463", "H 2.503 2.108 0.273", "H 1.197 -2.071 0.233", "H 0.053 -1.528 1.256", "H -2.921 0.854 0.575", "H -1.671 3.189 0.801", "H -1.014 2.467 -1.978", "H -1.922 1.214 -2.176", "H 1.720 -3.042 -1.596", "H 2.513 -3.664 -0.433", "H -1.479 -1.193 2.664", "H -2.050 -2.010 1.489"]}, "notes_on_the_results": {"doubts": ["For saddle 4: the surface is so flat that the vibrations don't confirm it as a saddle.", "By ωB97M-V, the way into intermediate 3 is within 4 kJ/mol of the highest top still to be crossed, so it's uncertain whether that minimum is reached. With it the barrier is 40 kJ/mol.", "The highest point of the climb is held point 1, and no saddle, so the barrier is only a rough one."]}, "run_times": ["search by a learned potential (OrbMol-v2) plus a model of solvation, 6 runs (11 to 22 atoms): 99 to 1,521 s each on 16 vCPUs (AMD EPYC, Intel Xeon).", "convergence of saddles, with the descents to their ends, by B3LYP-D4 in C-PCM water, in PySCF, 23 runs (22 atoms): 100 to 2,873 s each on 8 vCPUs (AMD EPYC, Intel Xeon).", "relaxation of the lowest candidates by B3LYP-D4 in C-PCM water, in PySCF, 10 runs (22 atoms): 303 to 960 s each on 8 vCPUs (AMD EPYC, Intel Xeon).", "vibrations by B3LYP-D4 in C-PCM water, in PySCF, 13 runs (22 atoms): 774 to 1,491 s each on 16 vCPUs (AMD EPYC, Intel Xeon).", "def2-TZVPD single points in PySCF, in four functionals in SMD water, and in ωB97M-V also in C-PCM and a vacuum, 17 runs (22 atoms): 449 to 766 s each on 8 vCPUs (AMD EPYC, Intel Xeon).", "relaxation of the lowest candidates by B3LYP-D4 in C-PCM water, in PySCF, 5 runs (2 to 11 atoms): 15 to 268 s each on 4 vCPUs (AMD EPYC).", "vibrations by B3LYP-D4 in C-PCM water, in PySCF, 5 runs (2 to 11 atoms): 10 to 297 s each on 4 vCPUs (AMD EPYC).", "search by a learned potential (OrbMol-v2) plus a model of solvation, 3 runs (2 to 9 atoms): 14 to 193 s each on 4 vCPUs (AMD EPYC).", "def2-TZVPD single points in PySCF, in four functionals in SMD water, and in ωB97M-V also in C-PCM and a vacuum, 5 runs (2 to 11 atoms): 29 to 151 s each on 4 vCPUs (AMD EPYC)."]}